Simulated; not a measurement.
{"formula": "Ta3N5", "space_group": "Cmcm", "property": "the electronic and static permittivities, Born charges and optical vibrations at Γ", "method": {"name": "a repeat of the dielectric response, starting from the crystal as relaxed in r²SCAN", "program": "VASP 6.6.1", "the_first_calculation_was_run_in": "r²SCAN", "as_run": ["The repeat took the electronic permittivity from our DFT code, so it doesn't test that."], "by_quantity": ["static permittivity: r²SCAN; with our DFT code's ε∞"], "the_first_calculation_in_general": "Perturbation theory gives the electronic permittivity and, except in most magnets, the Born charges. Where it can't take the ground state's functional, another stands in. Harmonic vibrations give the ions' part. Against measurements, r²SCAN's electronic permittivity was typically 5% off (HSE06's 2%), at worst 31% high or 66% low, and the top frequency 3%. Across 120 crystals, r²SCAN's static permittivity was typically 4% off below 20, and 21% above. Our DFT code gives the electrons' response and force constants. A repeat uses VASP. Our own scripts take slopes where runs give only forces or Berry phases, impose symmetry and sum rules, find the modes, and apply Gonze and Lee's formulas."}, "notes": ["The repeat took the electronic permittivity from our DFT code, so it doesn't test that."], "values": {"static_permittivity": "41.4 (with our DFT code's ε∞)", "lowest_optical_vibration_at_Γ_in_cm⁻¹": 88, "highest_vibration_at_Γ_without_the_longitudinal_shift_in_cm⁻¹": 903, "highest_vibration_at_Γ_with_the_longitudinal_shift_in_cm⁻¹": 962}, "structure": {"cell": {"a": 3.873, "b": 10.26, "c": 10.296}, "sites": [["Ta", "4c", 0, 0.1968, 0.25], ["Ta", "8f", 0, 0.1334, 0.56], ["N", "4c", 0, 0.7631, 0.25], ["N", "8f", 0, 0.047, 0.1188], ["N", "8f", 0, 0.3079, 0.0741]], "relaxed_in": "r²SCAN", "starting_structure": "a measured one from the Crystallography Open Database"}, "notes_on_the_results": {"notes": ["The electronic permittivity wasn't repeated. The second code's response to finite fields didn't converge.", "VASP calculated the Born charges from Berry phases, and the vibrations at Γ from displacements, in r²SCAN, for the crystal as our DFT code relaxed it.", "Born charges in e, as means over directions: Ta1 +7.44 (principal values +6.60, +7.06 and +8.67), Ta2 +6.81 (principal values +5.52, +7.04 and +7.89), N1 −4.33 (principal values −6.26, −4.08 and −2.65), N2 −4.03 (principal values −6.83, −4.22 and −1.03), N3 −4.34 (principal values −6.41, −3.59 and −3.03).", "Optical vibrations at Γ, without the longitudinal shift, run from 88 to 903 cm⁻¹, and number 45. The lowest one's kinetic energy is 93% Ta, and the highest one's 100% N. With our DFT code's electronic permittivity, the highest frequency with the field of a long polar wave is 962 cm⁻¹.", "With our DFT code's electronic part, whose mean is 9.41, VASP's charges and vibrations give a static permittivity of 32.3 along a, 37.1 along b and 54.7 along c, with a mean of 41.4. The polar vibrations' mean frequency, weighted by what each adds and taken over inverse squares, is 218 cm⁻¹."]}, "run_times": {"this_calculation": ["VASP, r²SCAN finite-field permittivity and Born charges with their ground state, with its SCF unconverged (16 atoms, 147 k-points): 8.4 h on 16 vCPUs (AMD EPYC).", "VASP, r²SCAN single point with Berry-phase polarisation, 19 runs (16 atoms, 192 k-points): 2.7 to 8.2 min each on 16 vCPUs, summing to 92 min.", "VASP, r²SCAN forces in one displaced cell for Γ phonons, 18 runs (16 atoms, 80 k-points): 1.7 to 4.0 min each on 16 vCPUs, summing to 48 min.", "Together these used 171 vCPU-hours."]}}